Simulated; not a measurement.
{"formula": "La3Fe2In3", "space_group": "C2/m", "property": "relaxed structure and formation energy", "method": {"name": "r²SCAN", "program": "dft", "known_error": "On magnetic metals in our tests, it missed measured formation enthalpies by 0.08 eV per atom and volumes by 2% on average. Its competing phases and elements may have used any of our builds. Put on one zero, their energies agreed within 0.13 meV per atom in nine of ten, but about one magnetic run in fifty ended in another state."}, "notes": ["A learned potential took the relaxation's first steps, and DFT finished it. No distortion of lower symmetry was looked for, except any that an order of spins or orbitals brings, so the crystal may be unstable against one.", "The hull is built from a list of measured and predicted phases of these elements, in the same method. Most of those were relaxed by a learned potential and then loosely by DFT, which in a few left the potential's cell as it was.", "In our tests the cohesive energies of 22 transition metals missed by 0.4 eV per atom on average, and a compound carries its elements' errors in proportion.", "The states at the Fermi level are averaged over about 0.1 eV.", "A label such as La1 counts that element's sites, in the structure's order.", "The formation energy is relative to double hcp La, ferromagnetic bcc Fe and tetragonal In.", "Our list of phases has no other structure of this formula, so none was compared.", "r²SCAN puts the magnetic metals Cr, Fe and Co too low in energy beside many of their compounds, so one that has been made can seem unstable, most of all where that element is among its competing phases. In our tests, the formation energies of CoSb, Co₂P, Zr₂Co, HfCo₂, FeGe, FeSi and Cr₃Si lay about 0.1 to 0.2 eV per atom above measured ones, but those of Pt's alloys with Cr or Fe (CrPt₃, FePt, FePt₃ and Fe₃Pt) lay about as far below.", "r²SCAN can give a metal moments that are too large, or that the real one lacks, and can choose the wrong order."], "caution": "Some of these results are doubtful; see the notes after them.", "structure": {"cell": {"a": 17.679, "b": 4.488, "c": 5.311, "beta": 100.1}, "sites": [["La", "2a", 0, 0, 0], ["La", "4i", 0.1607, 0, 0.5737], ["Fe", "4i", 0.223, 0, 0.0676], ["In", "2d", 0, 0.5, 0.5], ["In", "4i", 0.3619, 0, 0.9343]], "relaxed_in": "r²SCAN", "before_relaxation": {"source": "a calculated one from the Open Quantum Materials Database", "space_group": "C2/m", "cell": {"a": 17.092, "b": 4.65, "c": 5.096, "beta": 99.53}, "sites": [["La", "2a", 0, 0, 0], ["La", "4i", 0.1681, 0, 0.5808], ["Fe", "4i", 0.217, 0, 0.0666], ["In", "2d", 0, 0.5, 0.5], ["In", "4i", 0.363, 0, 0.9399]]}}, "values": {"formation_energy_eV_per_atom": -0.297, "energy_above_hull_meV_per_atom": 198, "cohesive_energy_eV_per_atom": 3.84, "band_gap_eV": 0.0, "states_at_fermi_level_per_eV_per_atom": 0.62, "unenhanced_sommerfeld_coefficient_mJ_per_K2_per_mol_of_atoms": 1.47, "density_g_per_cm3": 6.99, "volume_Å3_per_atom": 25.93, "magnetic_order": "antiferromagnetic", "kind_of_order_is_decided_in_this_method": false, "net_moment_μB_per_formula_unit": 0.0, "dimensions_of_bonding": 3, "is_polar": false, "nearest_neighbours_Å": {"Fe–Fe": 2.59, "La–Fe": 2.66, "Fe–In": 2.67, "La–In": 3.29}, "neighbours": {"La1": "8 In (4 at 3.29 and 4 at 3.48 Å), 4 La (2 at 3.78 and 2 at 3.93 Å) and 2 Fe at 3.90 Å", "La2": "4 Fe (1 at 2.66, 1 at 3.08 and 2 at 3.39 Å), 7 In at 3.48 to 3.73 Å and 2 La at 3.78 and 3.93 Å", "Fe": "2 Fe at 2.59 Å, 4 La (1 at 2.66, 1 at 3.08 and 2 at 3.39 Å) and 3 In (1 at 2.67 and 2 at 2.70 Å)", "In1": "8 La (4 at 3.48 and 4 at 3.59 Å) and 4 In (2 at 3.52 and 2 at 3.64 Å) [cuboctahedron]", "In2": "3 Fe (1 at 2.67 and 2 at 2.70 Å), 6 La (2 at 3.29, 2 at 3.48 and 2 at 3.52 Å) and 2 In at 3.52 and 3.64 Å"}, "lowest_mixture_of_other_formulas": [{"formula": "LaIn", "space_group": "I4/mmm", "share_of_atoms": 0.75, "formation_energy_eV_per_atom": -0.66, "structure_is_from": "our own calculations"}, {"formula": "Fe", "share_of_atoms": 0.25}], "energy_above_that_mixture_meV_per_atom": 198}, "notes_on_the_results": {"notes": ["The magnetic order is undecided, since the lowest states are too close to rank with confidence."]}, "run_times": {"relaxation_and_ground_state": ["The learned potential PET-OMat, first guess at the structure, which DFT may not use (8 atoms): 12 s on 4 vCPUs (AMD EPYC).", "r²SCAN single point, 2 runs (8 atoms): 17 s (189 k-points, light settings) and 19 s (48 k-points, spin-polarised) on 4 vCPUs (Intel Xeon).", "r²SCAN single point, 22 runs (spin-polarised): from 8 s (8 atoms, 189 k-points, light settings) to 2.1 min (32 atoms, 144 k-points) on 16 vCPUs, summing to 11 min.", "r²SCAN relaxation, 4 runs (spin-polarised): from 32 s (8 atoms, 196 k-points, 8 steps) to 2.3 min (32 atoms, 54 k-points, 5 steps) on 16 vCPUs (Intel Xeon), summing to 4.9 min.", "r²SCAN single point with band energies (16 atoms, 288 k-points, bands at 164 k-points, spin-polarised): 93 s on 16 vCPUs (Intel Xeon).", "Together these used 4.8 vCPU-hours."]}}